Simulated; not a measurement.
{"material": "I4/mmm WSi₂(001) on P-42₁c Pd₄S(001)", "family": "joints between two conductors", "design": {"substrate": "Pd4S", "film": "WSi2", "fit": 1}, "method": "One abrupt interface between two stoichiometric slabs in vacuum, at 0 K, with the film strained to the substrate. Indices are on the axes of each space group's standard setting. Each crystal was relaxed beforehand in r²SCAN+rVV10 in VASP. The learned potential PET-MAD ranked its faces and endings, and with D3 chose the arrangement, and but for magnetic metals and some other magnets set the film's thinning and inner displacements and each slab's far face, which DFT holds as they are. r²SCAN+rVV10 in our DFT code (PAW, 480 eV, dipole correction) relaxed up to 6 Å on each side of the interface, and the same atoms of each slab alone, for up to three pairs of endings. The values are those of the pair with the highest work of separation less the cost of its two cuts, which is the potential's less what the bare slabs gain in DFT.", "check_against_measurements": {"summary": "The works were compared with published values for 30 pairs. The 6 pairs of solid elements, whose values rest on estimated surface energies, were 0.27 J/m² off (root mean square), but the 24 of a metal on a carbide, nitride or boride, mostly measured as liquid drops and then raised by 28% (the median by which the solid metals' calculated surface energies exceed their liquids' measured surface tensions), were 1.3 J/m² too high on average, and their differences hardly beat predicting none (1.15 against 1.26 J/m²). The work functions of 41 faces, nearly all of elements, were 0.31 eV off, and 0.11 eV too low on average. Works between other compounds, and the distance, are unchecked. About a fifth of the library was added after this comparison: most of its magnets, ordered alloys and semimetals, every crystal of over 24 atoms, and those with Pr, Nd or a noble gas.", "properties": {"work of separation": {"bar": "missed, with an error in a change of 1.18 J/m², against a bar of 0.45 and 1.44 for predicting no change", "least_change_taken_as_resolved": "1.45 J/m²"}, "contact potential": {"bar": "missed, with an error in a change of 0.41 eV, against a bar of 0.30 and 0.82 for predicting no change", "least_change_taken_as_resolved": "0.45 eV"}}}, "warnings": ["Nothing tests how far the two crystals would react in time, or whether this interface could be grown. Other faces, endings or oxygen contents can give very different values."], "substrate": {"formula": "Pd4S", "space_group": "P-42_1c", "lattice_lengths_A": [5.136, 5.136, 5.599], "face": "(001)", "cells_in_the_ending": 1, "outer_planes_before_relaxing": "Pd₂, Pd₂ at 1.0 Å, S at 1.9 Å, Pd₂ at 2.8 Å", "on_the_relaxed_bare_face": "each element's outermost atom lies at a depth of 0.0 Å for Pd and 1.6 Å for S", "bare_work_function_eV": 4.75}, "film": {"formula": "WSi2", "space_group": "I4/mmm", "lattice_lengths_A": [3.204, 3.204, 7.795], "face": "(001)", "cells_in_the_ending": 1, "outer_planes_before_relaxing": "Si, W at 1.3 Å, Si at 2.6 Å", "on_the_relaxed_bare_face": "each element's outermost atom lies at a depth of 0.0 Å for Si and 1.2 Å for W", "note": "The lattice lengths are the unstrained crystal's, and the bare levels the strained film's.", "bare_work_function_eV": 4.58}, "fit": "5 cells of WSi₂(001) on 2 of Pd₄S(001), with [2-10] along [110], in 52.7 Å² and 95 atoms; the film is strained by +1.4% and +1.4% in the plane and −0.4% along its normal", "values": {"work_of_separation_J_per_m2": 4.68, "shortest_distance_across_A": 2.23, "contact_potential_eV": -0.17}, "standard_errors": {}, "definitions": {"work_of_separation_J_per_m2": "The energy to part the interface into two relaxed slabs, with the film still strained.", "shortest_distance_across_A": "The shortest distance between an atom of the substrate and one of the film.", "contact_potential_eV": "The film's work function less the substrate's, on the bare faces that join."}, "search": ["the learned potential PET-MAD, with D3's dispersion, relaxed 48 placings of 3 pairs of endings, and has a work of separation of 4.63 J/m² for this one", "Pd₄S ends, before relaxing and in one cell of its face, in Pd₂, Pd₂ at 1.0 Å, S at 1.9 Å, Pd₂ at 2.8 Å", "WSi₂ ends, before relaxing and in one cell of its face, in Si, W at 1.3 Å, Si at 2.6 Å"], "other_endings": ["in the same DFT with Pd₄S ending in Pd₂, S at 0.9 Å, Pd₂ at 1.8 Å, Pd₂ at 2.8 Å, which ranks 1.07 J/m² behind: contact potential −0.40 eV and work of separation 3.79 J/m², with a bare work function of 4.99 eV for Pd₄S and Si–Pd nearest across (its joined cell's furthest atom, of Pd, moved 0.27 Å)"], "bonding": "shortest distance across 2.23 Å (Si–Pd, the film's atom first); contacts within 1.17 times their covalent radii and 0.7 Å of both atoms' shortest: Si–Pd 22.7 per nm² at 2.23–2.45 Å, W–Pd 3.8 per nm² at 2.96 Å", "structure": {"cell_A": [[5.136, 5.136, 0.0], [-5.136, 5.136, 0.0], [0.0, 0.0, 38.4]], "symbols": "S Pd Pd Pd Pd S Pd Pd Pd Pd S Pd Pd Pd Pd S Pd Pd Pd Pd S Pd Pd Pd Pd S Pd Pd Pd Pd S Pd Pd Pd Pd S Pd Pd Pd Pd S Pd Pd Pd Pd S Pd Pd Pd Pd Si W Si Si W Si Si W Si Si W Si Si W Si Si W Si Si W Si Si W Si Si W Si Si W Si Si W Si Si W Si Si W Si Si W Si Si W Si", "substrate_atoms": 50, "positions_from_the_learned_potential_A": [[-2.55, 7.7, 6.96], [-1.41, 5.89, 7.78], [1.43, 4.38, 7.78], [1.15, 1.76, 8.62], [-1.13, 8.5, 8.62], [-5.13, 5.14, 9.66], [1.84, 3.9, 10.49], [-1.84, 6.36, 10.49], [-0.75, 8.9, 11.51], [0.75, 1.37, 11.51], [2.57, 2.57, 12.38], [-1.38, 5.89, 13.26], [1.38, 4.38, 13.26], [1.19, 1.81, 14.3], [-1.19, 8.46, 14.3], [5.13, 5.14, 15.14], [1.81, 3.94, 16.0], [-1.83, 6.32, 16.0], [-0.75, 8.96, 17.13], [0.73, 1.3, 17.13], [2.56, 2.57, 17.76], [-1.46, 5.87, 18.81], [1.43, 4.39, 18.82], [1.2, 1.91, 19.86], [-1.22, 8.35, 19.86], [-2.55, 2.57, 6.96], [3.73, 5.89, 7.78], [-3.71, 4.38, 7.78], [1.15, 6.9, 8.62], [-1.13, 3.36, 8.62], [0.0, 5.14, 9.66], [-3.3, 3.9, 10.49], [3.3, 6.36, 10.49], [-0.75, 3.77, 11.51], [0.75, 6.5, 11.51], [2.57, 7.7, 12.38], [3.76, 5.89, 13.26], [-3.76, 4.38, 13.26], [1.19, 6.95, 14.3], [-1.19, 3.33, 14.3], [-0.01, 5.14, 15.14], [-3.34, 3.94, 16.08], [3.33, 6.32, 16.08], [-0.72, 3.76, 17.08], [0.7, 6.5, 17.08], [2.56, 7.7, 17.82], [3.81, 5.91, 19.05], [-3.84, 4.35, 19.04], [1.16, 6.8, 19.85], [-1.19, 3.47, 19.84], [3.58, 4.62, 31.44], [0.49, 8.73, 30.2], [3.58, 4.62, 28.94], [0.5, 8.73, 27.65], [3.58, 4.62, 26.37], [0.48, 8.73, 25.07], [3.57, 4.62, 23.74], [0.46, 8.69, 22.52], [3.46, 4.94, 21.2], [2.55, 7.7, 31.44], [-0.53, 1.54, 30.2], [2.55, 7.7, 28.94], [-0.53, 1.54, 27.65], [2.55, 7.7, 26.37], [-0.51, 1.52, 25.07], [2.55, 7.69, 23.83], [-0.49, 1.56, 22.52], [2.56, 7.69, 21.41], [0.5, 3.59, 31.44], [2.55, 2.56, 30.2], [0.49, 3.59, 28.94], [2.55, 2.56, 27.65], [0.5, 3.59, 26.37], [2.55, 2.56, 25.07], [0.54, 3.59, 23.76], [2.55, 2.56, 22.51], [0.7, 3.83, 21.15], [-0.53, 6.67, 31.44], [1.52, 5.64, 30.2], [-0.53, 6.67, 28.94], [1.52, 5.64, 27.65], [-0.53, 6.67, 26.37], [1.52, 5.64, 25.1], [-0.57, 6.67, 23.76], [1.49, 5.68, 22.58], [-0.73, 6.42, 21.15], [-3.61, 5.65, 31.44], [-1.56, 4.62, 30.2], [-3.61, 5.64, 28.94], [-1.56, 4.62, 27.65], [-3.61, 5.64, 26.37], [-1.55, 4.62, 25.1], [-3.6, 5.63, 23.74], [-1.52, 4.57, 22.58], [-3.49, 5.31, 21.2]], "relaxed_positions_A": [[-2.55, 7.7, 6.96], [-1.41, 5.89, 7.78], [1.43, 4.38, 7.78], [1.15, 1.76, 8.62], [-1.13, 8.5, 8.62], [-5.13, 5.14, 9.66], [1.84, 3.9, 10.49], [-1.84, 6.36, 10.49], [-0.75, 8.9, 11.51], [0.75, 1.37, 11.51], [2.57, 2.57, 12.38], [-1.38, 5.89, 13.26], [1.38, 4.38, 13.26], [1.19, 1.81, 14.3], [-1.19, 8.46, 14.3], [5.13, 5.14, 15.16], [1.83, 3.95, 16.02], [-1.84, 6.32, 16.02], [-0.74, 8.93, 17.14], [0.73, 1.33, 17.14], [2.56, 2.57, 17.83], [-1.43, 5.87, 18.86], [1.42, 4.39, 18.86], [1.16, 1.89, 19.94], [-1.18, 8.37, 19.94], [-2.55, 2.57, 6.96], [3.73, 5.89, 7.78], [-3.71, 4.38, 7.78], [1.15, 6.9, 8.62], [-1.13, 3.36, 8.62], [0.0, 5.14, 9.66], [-3.3, 3.9, 10.49], [3.3, 6.36, 10.49], [-0.75, 3.77, 11.51], [0.75, 6.5, 11.51], [2.57, 7.7, 12.38], [3.76, 5.89, 13.26], [-3.76, 4.38, 13.26], [1.19, 6.95, 14.3], [-1.19, 3.33, 14.3], [-0.0, 5.14, 15.15], [-3.34, 3.93, 16.06], [3.33, 6.34, 16.06], [-0.71, 3.78, 17.09], [0.7, 6.48, 17.1], [2.56, 7.7, 17.83], [3.8, 5.88, 18.96], [-3.81, 4.38, 18.97], [1.19, 6.84, 19.88], [-1.21, 3.42, 19.88], [3.58, 4.62, 31.49], [0.5, 8.73, 30.25], [3.58, 4.62, 28.99], [0.5, 8.72, 27.69], [3.58, 4.61, 26.42], [0.49, 8.74, 25.13], [3.57, 4.63, 23.76], [0.47, 8.69, 22.56], [3.47, 5.04, 21.16], [2.55, 7.7, 31.49], [-0.53, 1.54, 30.25], [2.55, 7.7, 28.99], [-0.53, 1.54, 27.69], [2.56, 7.7, 26.42], [-0.52, 1.52, 25.13], [2.56, 7.7, 23.88], [-0.5, 1.57, 22.56], [2.56, 7.7, 21.48], [0.5, 3.59, 31.49], [2.55, 2.56, 30.25], [0.5, 3.59, 28.99], [2.56, 2.56, 27.69], [0.5, 3.59, 26.42], [2.56, 2.56, 25.11], [0.55, 3.61, 23.78], [2.56, 2.56, 22.51], [0.7, 3.86, 21.15], [-0.53, 6.67, 31.49], [1.53, 5.64, 30.25], [-0.53, 6.67, 28.99], [1.53, 5.64, 27.69], [-0.53, 6.67, 26.42], [1.53, 5.64, 25.15], [-0.57, 6.65, 23.78], [1.5, 5.68, 22.59], [-0.73, 6.4, 21.15], [-3.61, 5.65, 31.49], [-1.55, 4.62, 30.25], [-3.61, 5.64, 28.99], [-1.55, 4.62, 27.69], [-3.61, 5.64, 26.42], [-1.55, 4.62, 25.15], [-3.59, 5.63, 23.76], [-1.52, 4.58, 22.59], [-3.5, 5.23, 21.16]], "largest_force_eV_per_A": 0.029}, "run_times": ["structure search with the learned potential PET-MAD and D3 (95 atoms): 228 s on 16 vCPUs (AMD EPYC).", "r²SCAN+rVV10 relaxation of a slab in our DFT code, 5 runs (45 to 95 atoms): 84 to 197 s each on 16 vCPUs (Intel Xeon).", "r²SCAN+rVV10 single point of a slab in our DFT code, 5 runs (45 to 95 atoms): 62 to 929 s each on 16 vCPUs (Intel Xeon)."]}